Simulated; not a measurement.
{"formula": "TaAs", "space_group": "I4_1md", "property": "a calculation that gave no result", "of": {"calculation": "a search for hops in a learned potential", "settings": {"ion": "As", "by": "vacancy"}}, "method": {"name": "a search for hops in a learned potential, for the crystal as relaxed in r²SCAN", "program": "UPET 0.3.1, and our DFT code"}, "caution": "The crystal's structure or ground state is in some doubt; see the notes after the results.", "structure": {"cell": {"a": 3.442, "c": 11.713}, "sites": [["Ta", "4a", 0, 0, 0], ["As", "4a", 0, 0, 0.4174]], "relaxed_in": "r²SCAN", "starting_structure": "a calculated one from the Materials Project"}, "ground_state": {"method": "r²SCAN", "program": "our DFT code", "energy_above_hull_meV_per_atom": 0, "magnetic_order": "none"}, "notes_on_the_results": {"notes": ["No barrier is given for As by vacancies, since the lowest path that was found between As's own sites needs a hop of 3.40 Å, while Ta's lie 2.61 Å from them, so that a cycle of jumps through those, which isn't tried, may be lower. So DFT had no sound path to calculate. The search ran in the learned potential PET-MAD, in a supercell of 64 atoms that repeats every 9.7 Å, with the crystal's lattice held. The vacancy and its saddles were then relaxed again in a cell of 256 atoms (18.1 Å), whose energies are given. Energies are counted from the vacancy's lowest form. The lowest hops are one of 3.40 Å along ⟨201⟩, with its saddle at 2.27 eV; one of 3.44 Å along a, at 2.36 eV. Of 5 candidate hops, 2 were followed to a saddle. As the potential relaxes them, without DFT, the hops that it followed to a saddle cross the crystal in all three directions at 2.27 eV, which fails a check and may be far off. That figure doesn't count as a value. Every barrier, place, length and energy here, but the perfect crystal's, comes from structures that the learned potential relaxed and DFT didn't. Within one search, any second potential only recalculates the energies, with no atom moved, and its figures aren't given here.", "The remaining notes are on the crystal's structure and ground state.", "Only estimates put some other structures of this formula higher, so one may still be lower. They rest partly on a stored DFT result in VASP's r²SCAN, shifted by a fit to the scale of our DFT code's r²SCAN, and partly on a structure that a learned potential relaxed, and DFT didn't.", "The ground state's bands, in r²SCAN, touch or overlap only slightly, and that functional can close a real gap."]}, "run_times": {"this_calculation": ["The learned potential PET-MAD, relaxations and nudged elastic bands for a vacancy's hops (63 atoms, at least 2 paths, minima and saddles relaxed again with 255 atoms): 63 s on 16 vCPUs (Intel Xeon)."]}}